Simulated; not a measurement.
{"formula": "Ba2IrPtSn4", "space_group": "Amm2", "property": "electric field gradients and quadrupole couplings", "method": {"name": "r²SCAN", "program": "dft", "known_error": "These runs use's own PAW data, which differ from the ground state's."}, "notes": ["The gradients are for atoms at rest. Vzz is the tensor's principal value of largest size. A coupling is the size of eQVzz/h, for the isotope's tabulated quadrupole moment Q (Stone, IAEA, INDC(NDS)-0833, 2021). A site's number counts its element's sites in the structure's order.", "Spin–orbit coupling is left out, which can move the gradients at and beside Ir, Pt and Sn. In our tests it moved some heavy elements' by next to nothing, and Bi's in Bi₂Se₃ by over half.", "We haven't compared a gradient at Pt with measurement, so the known error doesn't cover it."], "caution": "Some of these results are doubtful; see the notes after them.", "structure": {"cell": {"a": 7.719, "b": 4.411, "c": 12.752}, "sites": [["Ba", "2a", 0, 0, 0], ["Ba", "2b", 0.5, 0, 0.1076], ["Ir", "2a", 0, 0, 0.2697], ["Pt", "2b", 0.5, 0, 0.8361], ["Sn", "4c", 0.1958, 0, 0.7195], ["Sn", "4c", 0.298, 0, 0.3877]], "relaxed_in": "r²SCAN", "starting_structure": "a calculated one from the Open Quantum Materials Database"}, "values": {"sites": {"Ba1": {"Vzz_1e21_V_per_m2": -12.0, "asymmetry": 0.75, "isotope": "137Ba", "quadrupole_coupling_size_MHz": 68.7, "highest_NQR_line_MHz": 37.4}, "Ba2": {"Vzz_1e21_V_per_m2": 9.29, "asymmetry": 0.93, "isotope": "137Ba", "quadrupole_coupling_size_MHz": 53.0, "highest_NQR_line_MHz": 30.1}, "Ir": {"Vzz_1e21_V_per_m2": -10.5, "asymmetry": 0.84, "Vzz_axis": "along b", "isotope": "191Ir", "quadrupole_coupling_size_MHz": 207, "highest_NQR_line_MHz": 115}, "Pt": {"Vzz_1e21_V_per_m2": 8.51, "asymmetry": 0.99}, "Sn1": {"Vzz_1e21_V_per_m2": 13.3, "asymmetry": 0.48}, "Sn2": {"Vzz_1e21_V_per_m2": 5.31, "asymmetry": 0.12}}}, "ground_state": {"method": "r²SCAN", "program": "dft", "energy_above_hull_meV_per_atom": 7, "magnetic_order": "none"}, "notes_on_the_results": {"notes": ["By Löwdin's projections in the DFT code, Ir's d orbitals hold 8.24 electrons, and dxy + dx²−y² − (dxz + dyz)/2 − dz² is +0.02, with z along the axis of Vzz. These counts move charge from anions to cations, so they compare only between sites with like neighbours, and to about 0.03 electron. A positive imbalance makes Vzz more positive, but uneven p orbitals, which aren't counted, often outweigh it.", "The gradient at Pt is what is left of large parts that cancel.", "The gradient at Ir is less sure than the known error says.", "At Ba1, Ba2, Pt, Sn1 and Sn2, a coarser mesh of k-points may change the gradient by up to a quarter, or by 0.04 × 10²¹ V/m² where it is small.", "Where the asymmetry is near 1, Vzz's sign and axis say little."]}, "run_times": {"this_property": ["r²SCAN single point with electric field gradients (8 atoms, 1,920 k-points): 2.0 min on 4 vCPUs (Intel Xeon).", "r²SCAN single point with electric field gradients on a coarser k-mesh as a check (8 atoms, 900 k-points): 68 s on 4 vCPUs (Intel Xeon).", "r²SCAN single point (8 atoms, 432 k-points): 52 s on 4 vCPUs (AMD EPYC).", "Together these used 16 vCPU-minutes."]}}